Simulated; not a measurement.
{"series": "Ir(acac)* + H* → Ir* + Hacac* (Hacac is acetylacetone (enol), C5H8O2) (acac is acetylacetonate, C5H7O2), on the clean faces of conductors", "what_changes": "the face", "about": "These values are gathered from the members' own records, and the series may have further members that aren't given here. A pair of members is compared in the methods that have both. The methods disagree on it if two put it in opposite orders, each by more than any stated margin, and it's otherwise too close to tell if one is within that margin. Signs are counted likewise. A percentage is null where the mean size is within the margin. Agreement between methods doesn't show that they're right.", "quantities": [{"quantity": "the reaction's energy, in eV", "methods_and_checks": ["Plane-wave PAW DFT. rev-vdW-DF2 made the structures and vibrations, from starts that learned potentials proposed, and r²SCAN+rVV10, optB88-vdW and RPBE are single points on those structures. optB88-vdW is close kin to rev-vdW-DF2, so their agreement shows little, and RPBE has no dispersion, so it binds large fragments too weakly. A star marks what is adsorbed. Each fragment is alone in its cell on a clean face, where a film that grows is crowded and rough. Energies are electronic, with no zero-point energy unless they say so. Against 9 binding energies of H, O and small molecules on Ru, Rh and Ir, derived from measurements, the mean absolute error was 0.33 eV (29% of the mean size) in rev-vdW-DF2, 0.49 (43%) in r²SCAN+rVV10, 0.33 (29%) in optB88-vdW and 0.29 (25%) in RPBE. In rev-vdW-DF2, all of them were too strong. RPBE's error is mostly that of NH₃ and two alkanes, which it binds too weakly or not at all. In rev-vdW-DF2, 7 differences between them of over 0.2 eV (0.61 on average) were 25% off, and 100% had the right sign. So rev-vdW-DF2 missed our pass mark (0.2 eV and 25%, with differences under 50% off and 85% right in sign). Trends between faces are barely tested. No measured case had a halogen, a precursor or a large ligand, or was on Mo or a compound. In all 26 whole reactions that were checked against tabulated enthalpies (of metal halides, carbonyls and RuO₄), all four methods put the way from the gaseous precursor to the film too far uphill, by a mean 1.6 to 1.9 eV a molecule (47% to 57% of the mean size). Their spread doesn't show this error, and how it's shared among the steps is unknown."], "members": [{"member": "Ir(100)", "rev-vdW-DF2": 0.21, "r²SCAN+rVV10": 0.32, "optB88-vdW": 0.2, "RPBE": 0.17}, {"member": "Ir(111)", "rev-vdW-DF2": 0.63, "r²SCAN+rVV10": 0.69, "optB88-vdW": 0.65, "RPBE": 0.87}, {"member": "Ir(211)", "rev-vdW-DF2": 0.44, "r²SCAN+rVV10": 0.55, "optB88-vdW": 0.43, "RPBE": 0.46}, {"member": "IrAl(110)", "rev-vdW-DF2": 0.6, "r²SCAN+rVV10": 0.87, "optB88-vdW": 0.53, "RPBE": 0.54}, {"member": "IrSi(011)", "rev-vdW-DF2": 0.56, "r²SCAN+rVV10": 0.72, "optB88-vdW": 0.62, "RPBE": 0.64}], "agreement": {"margin": 0.05, "all methods but RPBE": {"on_each_member's_sign": {"agree": 5, "disagree": 0}, "on_each_pair's_order": {"agree": 7, "disagree": 2, "too_close_to_tell": 1}}, "all methods": {"on_each_member's_sign": {"agree": 5, "disagree": 0}, "on_each_pair's_order": {"agree": 7, "disagree": 2, "too_close_to_tell": 1}}, "r²SCAN+rVV10 against rev-vdW-DF2": {"on_each_member's_sign": {"agree": 5, "disagree": 0}, "on_each_pair's_order": {"agree": 7, "disagree": 0, "too_close_to_tell": 3}, "mean_difference": 0.142, "mean_absolute_difference_as_percent_of_the_mean_size": 29.1, "mean_absolute_difference_in_changes_between_members_as_percent_of_their_mean_size": 47.0}, "optB88-vdW against rev-vdW-DF2": {"on_each_member's_sign": {"agree": 5, "disagree": 0}, "on_each_pair's_order": {"agree": 7, "disagree": 0, "too_close_to_tell": 3}, "mean_difference": -0.002, "mean_absolute_difference_as_percent_of_the_mean_size": 7.0, "mean_absolute_difference_in_changes_between_members_as_percent_of_their_mean_size": 29.0}, "RPBE against rev-vdW-DF2": {"on_each_member's_sign": {"agree": 5, "disagree": 0}, "on_each_pair's_order": {"agree": 8, "disagree": 0, "too_close_to_tell": 2}, "mean_difference": 0.048, "mean_absolute_difference_as_percent_of_the_mean_size": 18.0, "mean_absolute_difference_in_changes_between_members_as_percent_of_their_mean_size": 72.0}}}, {"quantity": "the barrier, as the rise from the reactants to the highest of them, the top and the products, in eV", "methods_and_checks": ["Plane-wave PAW DFT. rev-vdW-DF2 made the structures and vibrations, from starts that learned potentials proposed, and r²SCAN+rVV10, optB88-vdW and RPBE are single points on those structures. optB88-vdW is close kin to rev-vdW-DF2, so their agreement shows little, and RPBE has no dispersion, so it binds large fragments too weakly. A star marks what is adsorbed. Each fragment is alone in its cell on a clean face, where a film that grows is crowded and rough. Energies are electronic, with no zero-point energy unless they say so. Against 15 barriers of small molecules on Ru, Rh, Ir and NiAl, derived from measurements (three are those of functionals that match molecular beams, one of them RPBE), the mean absolute error was 0.41 eV (46% of the mean size) in rev-vdW-DF2, 0.50 (55%) in r²SCAN+rVV10, 0.35 (39%) in optB88-vdW and 0.16 (18%) in RPBE. On average rev-vdW-DF2 put the 7 from the gas 0.56 eV (77%) too low, the 5 splittings on the surface 0.29 eV (31%) too low and the 3 recombinations 0.28 eV (22%) too high. In rev-vdW-DF2, 29 differences between them of over 0.2 eV (0.87 on average) were 58% off, and 86% had the right sign. So rev-vdW-DF2 missed our pass mark (0.2 eV and 25%, with differences under 50% off and 85% right in sign). RPBE met it. Trends between faces are barely tested. No measured case had a halogen, a precursor or a large ligand, or was on Mo or a silicide. In all 26 whole reactions that were checked against tabulated enthalpies (of metal halides, carbonyls and RuO₄), all four methods put the way from the gaseous precursor to the film too far uphill, by a mean 1.6 to 1.9 eV a molecule (47% to 57% of the mean size). Their spread doesn't show this error, and how it's shared among the steps is unknown."], "members": [{"member": "Ir(100)", "rev-vdW-DF2": 1.49, "r²SCAN+rVV10": 1.7, "optB88-vdW": 1.35, "RPBE": 1.1}, {"member": "Ir(111)", "note": "On the lowest proposed path DFT couldn't converge this step's saddle, so the barrier is only an estimate, which may be too high or too low.", "rev-vdW-DF2": 1.62, "r²SCAN+rVV10": 1.82, "optB88-vdW": 1.55, "RPBE": 1.54}, {"member": "Ir(211)", "rev-vdW-DF2": 1.35, "r²SCAN+rVV10": 1.5, "optB88-vdW": 1.34, "RPBE": 1.54}, {"member": "IrAl(110)", "rev-vdW-DF2": 1.69, "r²SCAN+rVV10": 2.01, "optB88-vdW": 1.63, "RPBE": 1.57}, {"member": "IrSi(011)", "rev-vdW-DF2": 1.53, "r²SCAN+rVV10": 1.81, "optB88-vdW": 1.52, "RPBE": 1.48}], "agreement": {"margin": 0.05, "all methods but RPBE": {"on_each_member's_sign": {"agree": 5, "disagree": 0}, "on_each_pair's_order": {"agree": 7, "disagree": 0, "too_close_to_tell": 3}}, "all methods": {"on_each_member's_sign": {"agree": 5, "disagree": 0}, "on_each_pair's_order": {"agree": 3, "disagree": 2, "too_close_to_tell": 5}}, "r²SCAN+rVV10 against rev-vdW-DF2": {"on_each_member's_sign": {"agree": 5, "disagree": 0}, "on_each_pair's_order": {"agree": 8, "disagree": 0, "too_close_to_tell": 2}, "mean_difference": 0.232, "mean_absolute_difference_as_percent_of_the_mean_size": 15.1, "mean_absolute_difference_in_changes_between_members_as_percent_of_their_mean_size": 51.9}, "optB88-vdW against rev-vdW-DF2": {"on_each_member's_sign": {"agree": 5, "disagree": 0}, "on_each_pair's_order": {"agree": 7, "disagree": 0, "too_close_to_tell": 3}, "mean_difference": -0.058, "mean_absolute_difference_as_percent_of_the_mean_size": 3.8, "mean_absolute_difference_in_changes_between_members_as_percent_of_their_mean_size": 39.5}, "RPBE against rev-vdW-DF2": {"on_each_member's_sign": {"agree": 5, "disagree": 0}, "on_each_pair's_order": {"agree": 4, "disagree": 2, "too_close_to_tell": 4}, "mean_difference": -0.09, "mean_absolute_difference_as_percent_of_the_mean_size": 10.8, "mean_absolute_difference_in_changes_between_members_as_percent_of_their_mean_size": 151.9}}}]}